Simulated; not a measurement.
{"formula": "RbLiTeI6", "space_group": "P312", "property": "electric field gradients and quadrupole couplings", "method": {"name": "r²SCAN+rVV10", "program": "dft", "known_error": "In our tests on 74 crystals, 83 quadrupole couplings of various elements lay typically 10% from the measured ones, and within 25% four times in five, though small ones can be far off."}, "notes": ["The gradients are for atoms at rest. Vzz is the tensor's principal value of largest size. A coupling is the size of eQVzz/h, for the isotope's tabulated quadrupole moment Q (Stone, IAEA, INDC(NDS)-0833, 2021).", "Spin–orbit coupling is left out, which can move the gradients at and beside Te and I. In our tests it moved some heavy elements' by next to nothing, and Bi's in Bi₂Se₃ by over half.", "The remaining notes are on the crystal's structure and ground state.", "The gap of a halide in r²SCAN+rVV10 is typically 25 to 35% too narrow, by our tests.", "With spin–orbit coupling a gap in r²SCAN+rVV10 is usually too narrow, so it needn't be nearer the real one than the gap without."], "values": {"sites": {"Rb": {"Vzz_1e21_V_per_m2": -1.45, "asymmetry": 0.0, "isotope": "87Rb", "quadrupole_coupling_size_MHz": 4.67, "highest_NQR_line_MHz": 2.34}, "Li": {"Vzz_1e21_V_per_m2": 0.0}, "Te": {"Vzz_1e21_V_per_m2": 0.194, "asymmetry": 0.0}, "I": {"Vzz_1e21_V_per_m2": 61.4, "asymmetry": 0.15, "Vzz_axis": "towards a neighbouring Te", "isotope": "127I", "quadrupole_coupling_size_MHz": 1022, "highest_NQR_line_MHz": 305}}}, "structure": {"cell": {"a": 7.612, "c": 7.787}, "sites": [["Rb", "1a", 0, 0, 0], ["Li", "1d", "1/3", "2/3", 0.5], ["Te", "1f", "2/3", "1/3", 0.5], ["I", "6l", 0.371, -0.0013, 0.7202]], "relaxed_in": "r²SCAN+rVV10", "starting_structure": "a calculated one from the Alexandria database"}, "ground_state": {"method": "r²SCAN+rVV10", "program": "dft", "energy_above_hull_meV_per_atom": 67, "magnetic_order": "none"}, "notes_on_the_results": {"notes": ["By Löwdin's projections, I's p orbital along the axis of Vzz holds 1.50 electrons, and the two across it 1.94 each on average. These counts move charge from anions to cations, so they compare only between sites with like neighbours, and to about 0.03 electron. In our tests such counts followed large changes of a gradient, but not always those of about 10%.", "At Li, Vzz is under 0.005 in size, and is counted as zero."]}, "run_times": {"this_property": ["r²SCAN+rVV10 single point with electric field gradients (9 atoms, 5×5×5 k-mesh): 33 s on 4 vCPUs (Intel Xeon).", "r²SCAN+rVV10 single point (9 atoms, 5×5×5 k-mesh): 30 s on 4 vCPUs (Intel Xeon).", "Together these used 4.2 vCPU-minutes."]}}